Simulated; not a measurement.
{"material": "amorphous Hf₀.₈Y₀.₂O₁.₁₆N₀.₅ on monolayer WSe₂", "family": "amorphous insulators on monolayer channels", "design": {"channel": "WSe2", "host": "Hf", "guest": "Y", "share": 0.2, "nitrogen": 0.3}, "what": "one periodic stack of amorphous Hf₀.₈Y₀.₂O₁.₁₆N₀.₅ and monolayer WSe₂, with two interfaces", "formula": "Hf36W12Y9H8N23O55Se24", "method": "A stack is periodic, with one perfect trigonal prismatic sheet of 12 formula units between the two faces of a film of the insulator. The film was melted and quenched alone by the learned potential PET-MAD, with every mass set to 25 u, and four hydrogens on each face, which extra anions balance (two H₂O in an oxide). Restraints kept it within 21 Å, the anions apart, and each hydrogen on an anion near its face. That potential, with D3's dispersion, laid the sheet on the film and set the stack's height. Then r²SCAN+rVV10 relaxed its atoms for up to about eight steps at Γ, and r²SCAN at one other k-point lined up the sheet and the film's middle by the potentials at their atoms. The insulator's edges are medians over 6 cells of the glass alone, which PET-MAD quenched and r²SCAN relaxed. They are from PBE0 with 1/ε∞ of exact exchange, in one snapshot of PET-MAD's zero-point and 300 K vibrations. The sheet is cut from the 2H crystal, as r²SCAN+rVV10 relaxes that. Its edges are the free sheet's in HSE06, each moved as spin–orbit coupling moves r²SCAN's. The code is our DFT code, but for the crystal, the spin–orbit shifts and the glass's ε∞, which are VASP's.", "check_against_measurements": {"summary": "This method failed its check, against 20 barriers for holes by photoemission on MoS₂ and WS₂ of one or more layers. A change of insulator was 1.31 eV off (root mean square), where 0.5 was allowed and predicting no change gives 1.28. The values were 1.0 eV off, and the worst, one each of TiO₂ and ZnO, 2.5 eV. Three changes of channel on silica were 0.95 eV off, against 0.57. Six conduction edges by internal photoemission were from 0.4 eV too low to 1.4 eV too high. These figures are from before hydrogen was tethered to the anions in the melt. The channel's gap, which the barrier for electrons subtracts, is unchecked, as are the density, the permittivity and the bonds.", "properties": {}}, "caveats": ["The barriers rest on the dipoles of the film's faces, which the potential and the assumed amount of hydrogen set, and the standard errors leave that out. The potential feels no long-range field, and nothing keeps a film unpolarised. So a stack's barriers are for the film's middle, between faces whose own can differ by 2 eV. An insulator that is grown on a sheet may meet it quite differently, and its screening of the sheet's gap isn't included.", "A stack has a gap if r²SCAN gives it over 0.3 eV at its one k-point. The others are averaged in, and the mean is unsound if they are the majority.", "By our own rule, a cell is partly crystallised if its cations' strongest Bragg peak is over half a perfect crystal's. Glassy ones have 0.15 to 0.4 of it, and some lie between.", "The hybrid's gaps of these glasses can miss those of real films by about 2 eV either way. Silica's is 9.9 eV against a measured 8.9 (Afanas'ev and Stesmans, 2000).", "The quick quench leaves defects in some films, such as molecules of water, or silicon with under four anions."], "this_stack": {"electron_barrier_ev": 1.445, "hole_barrier_ev": 1.06, "r2scan_gap_at_one_k_point_ev": 2.013}, "mean_of_all_stacks": {"electron_barrier_ev": 1.687, "hole_barrier_ev": 0.821, "percent_with_a_gap": 100.0}, "partly_crystallised": false, "strongest_bragg_peak_of_the_cations": 0.269, "closest_pair_across_without_hydrogen": {"atoms": "Se–O", "angstrom": 2.81}, "hydrogens_on_no_anion": 0, "oxygens_with_two_or_more_hydrogens": 0, "quench_ps": 14.1, "structure_from_learned_potential": {"lattice_angstrom": [[11.424, 0.0, 0.0], [-5.712, 9.894, 0.0], [0.0, 0.0, 23.49]], "sites_fractional": [["W", 0.1617, 0.6652, 0.0611], ["Se", 0.8281, 0.3307, 0.9895], ["Se", 0.8276, 0.3316, 0.1309], ["W", 0.3278, 0.9977, 0.0613], ["Se", 0.995, 0.6658, 0.9908], ["Se", 0.9942, 0.6627, 0.1322], ["W", 0.1596, 0.1626, 0.0604], ["Se", 0.8295, 0.8312, 0.9902], ["Se", 0.8274, 0.8306, 0.1328], ["W", 0.3281, 0.4968, 0.059], ["Se", 0.9935, 0.1643, 0.9912], ["Se", 0.9951, 0.165, 0.132], ["W", 0.4949, 0.8315, 0.0608], ["Se", 0.1599, 0.4976, 0.9895], ["Se", 0.164, 0.4978, 0.1308], ["W", 0.4949, 0.3301, 0.0592], ["Se", 0.1589, 0.9943, 0.9909], ["Se", 0.1613, 0.9978, 0.1323], ["W", 0.6642, 0.6641, 0.0609], ["Se", 0.3264, 0.3289, 0.9885], ["Se", 0.3272, 0.3295, 0.1293], ["W", 0.8287, 0.9972, 0.0614], ["Se", 0.4987, 0.6652, 0.9908], ["Se", 0.4943, 0.6627, 0.1302], ["W", 0.6613, 0.1643, 0.0604], ["Se", 0.328, 0.8324, 0.9909], ["Se", 0.3283, 0.8311, 0.1319], ["W", 0.8278, 0.4977, 0.0602], ["Se", 0.494, 0.1622, 0.9894], ["Se", 0.4951, 0.1655, 0.1311], ["W", 0.9934, 0.83, 0.0621], ["Se", 0.6622, 0.4981, 0.9887], ["Se", 0.6605, 0.4952, 0.1308], ["W", 0.9944, 0.3311, 0.061], ["Se", 0.6623, 0.9968, 0.9902], ["Se", 0.6611, 0.9981, 0.1316], ["O", 0.7751, 0.882, 0.4178], ["N", 0.0228, 0.7848, 0.401], ["N", 0.7766, 0.5799, 0.4461], ["Hf", 0.9136, 0.0616, 0.4537], ["O", 0.4479, 0.3804, 0.4606], ["O", 0.0515, 0.8547, 0.6373], ["Hf", 0.2562, 0.3088, 0.6351], ["Hf", 0.4186, 0.4729, 0.3182], ["Hf", 0.0852, 0.5289, 0.6871], ["O", 0.9483, 0.4016, 0.4536], ["O", 0.642, 0.0298, 0.4659], ["Hf", 0.8748, 0.9993, 0.8122], ["N", 0.4122, 0.7035, 0.5204], ["N", 0.2367, 0.4627, 0.464], ["N", 0.8705, 0.1767, 0.3907], ["Hf", 0.2756, 0.8354, 0.7451], ["O", 0.7517, 0.5298, 0.8103], ["Hf", 0.6862, 0.8806, 0.6887], ["Hf", 0.245, 0.2055, 0.471], ["Hf", 0.4121, 0.5034, 0.5131], ["O", 0.4615, 0.7711, 0.4099], ["O", 0.118, 0.8777, 0.7526], ["O", 0.5173, 0.1966, 0.6234], ["N", 0.2149, 0.0266, 0.3175], ["Y", 0.9854, 0.4174, 0.5441], ["O", 0.9951, 0.6202, 0.8589], ["N", 0.6825, 0.4446, 0.6785], ["Y", 0.1722, 0.5908, 0.8509], ["O", 0.5772, 0.983, 0.6763], ["N", 0.2988, 0.0714, 0.4491], ["Hf", 0.7546, 0.2427, 0.4355], ["N", 0.2736, 0.7879, 0.6552], ["O", 0.9009, 0.8313, 0.8164], ["O", 0.7048, 0.8429, 0.8556], ["O", 0.2767, 0.2894, 0.5495], ["O", 0.2228, 0.4381, 0.8194], ["O", 0.415, 0.2937, 0.3501], ["Hf", 0.8012, 0.0733, 0.3148], ["Hf", 0.1346, 0.8829, 0.475], ["N", 0.2741, 0.9235, 0.5528], ["O", 0.0239, 0.47, 0.2495], ["O", 0.2574, 0.7596, 0.2854], ["Hf", 0.3913, 0.096, 0.3654], ["O", 0.941, 0.7348, 0.2943], ["N", 0.5061, 0.7043, 0.665], ["Y", 0.4743, 0.0747, 0.5014], ["Hf", 0.6006, 0.8283, 0.4758], ["Hf", 0.0863, 0.3624, 0.4025], ["O", 0.612, 0.6588, 0.4994], ["O", 0.7775, 0.9403, 0.5248], ["Y", 0.162, 0.2376, 0.8445], ["O", 0.8717, 0.5336, 0.5688], ["Hf", 0.2713, 0.6602, 0.4521], ["O", 0.1685, 0.3953, 0.6839], ["O", 0.6386, 0.8967, 0.3116], ["O", 0.7994, 0.0189, 0.6282], ["Y", 0.8109, 0.7395, 0.3712], ["O", 0.5599, 0.2104, 0.4206], ["O", 0.2086, 0.6208, 0.752], ["Y", 0.9435, 0.9527, 0.5851], ["O", 0.0617, 0.0338, 0.5004], ["N", 0.2554, 0.0938, 0.8571], ["O", 0.5089, 0.0418, 0.3227], ["O", 0.7784, 0.3999, 0.3826], ["N", 0.124, 0.5639, 0.3763], ["O", 0.842, 0.2786, 0.6159], ["N", 0.1054, 0.1802, 0.4099], ["Hf", 0.5856, 0.0541, 0.7587], ["O", 0.5692, 0.0117, 0.849], ["O", 0.5402, 0.977, 0.5696], ["O", 0.9591, 0.1309, 0.8713], ["N", 0.4005, 0.0342, 0.7216], ["O", 0.9293, 0.3724, 0.7298], ["N", 0.7, 0.2545, 0.523], ["O", 0.9626, 0.6097, 0.7022], ["Y", 0.9381, 0.1925, 0.6948], ["N", 0.1131, 0.6772, 0.489], ["Hf", 0.8779, 0.7249, 0.6834], ["O", 0.3589, 0.6912, 0.8941], ["O", 0.459, 0.8327, 0.7707], ["Hf", 0.9612, 0.5794, 0.4227], ["Hf", 0.3592, 0.6795, 0.6058], ["Hf", 0.579, 0.5672, 0.6492], ["O", 0.0701, 0.1426, 0.6362], ["Hf", 0.6095, 0.4156, 0.4068], ["Hf", 0.7017, 0.3609, 0.5961], ["Hf", 0.1419, 0.8285, 0.3287], ["N", 0.0606, 0.1248, 0.7649], ["O", 0.387, 0.5068, 0.5992], ["Hf", 0.7732, 0.6301, 0.5283], ["Hf", 0.7051, 0.6753, 0.8083], ["O", 0.3044, 0.8754, 0.387], ["Hf", 0.7868, 0.4324, 0.747], ["O", 0.8025, 0.1997, 0.2572], ["O", 0.3963, 0.6368, 0.3048], ["N", 0.6277, 0.2488, 0.7614], ["Y", 0.3604, 0.5461, 0.748], ["O", 0.7702, 0.7193, 0.6121], ["Hf", 0.4467, 0.8439, 0.3318], ["Hf", 0.4911, 0.252, 0.7028], ["O", 0.4637, 0.4553, 0.241], ["Hf", 0.1861, 0.5536, 0.2969], ["Hf", 0.5129, 0.8012, 0.848], ["Hf", 0.4194, 0.983, 0.6336], ["Hf", 0.1244, 0.752, 0.5859], ["N", 0.7607, 0.0315, 0.7531], ["Hf", 0.145, 0.1614, 0.3278], ["O", 0.2882, 0.1683, 0.6742], ["O", 0.5082, 0.6255, 0.8156], ["Hf", 0.745, 0.1018, 0.5611], ["N", 0.6985, 0.6904, 0.7239], ["O", 0.606, 0.5594, 0.3562], ["O", 0.9028, 0.9152, 0.6926], ["O", 0.244, 0.8083, 0.8301], ["O", 0.4274, 0.4112, 0.6974], ["Hf", 0.1091, 0.0253, 0.7084], ["Y", 0.0899, 0.8526, 0.8485], ["O", 0.9249, 0.1978, 0.514], ["O", 0.9595, 0.0539, 0.2995], ["O", 0.6056, 0.471, 0.5713], ["N", 0.1976, 0.3722, 0.3232], ["N", 0.1433, 0.5637, 0.6021], ["O", 0.9679, 0.7908, 0.5316], ["H", 0.7204, 0.201, 0.2496], ["H", 0.4773, 0.5236, 0.2135], ["H", 0.9172, 0.7084, 0.2552], ["H", 0.9456, 0.3794, 0.2486], ["H", 0.6206, 0.0798, 0.8769], ["H", 0.3214, 0.1015, 0.8259], ["H", 0.8969, 0.5718, 0.8557], ["H", 0.3102, 0.1089, 0.8935]]}, "structure_after_r2scan": {"lattice_angstrom": [[11.424, 0.0, 0.0], [-5.712, 9.894, 0.0], [0.0, 0.0, 23.49]], "sites_fractional": [["W", 0.1746, 0.7295, 0.0623], ["Se", 0.8402, 0.394, 0.9915], ["Se", 0.8383, 0.3943, 0.1343], ["W", 0.3403, 0.0608, 0.0625], ["Se", 0.0073, 0.7309, 0.992], ["Se", 0.0068, 0.7269, 0.1339], ["W", 0.1714, 0.2276, 0.0621], ["Se", 0.8413, 0.8955, 0.9919], ["Se", 0.8402, 0.8949, 0.1353], ["W", 0.3407, 0.5617, 0.0607], ["Se", 0.0047, 0.2293, 0.9924], ["Se", 0.0069, 0.2281, 0.1349], ["W", 0.5063, 0.8939, 0.0623], ["Se", 0.1698, 0.5592, 0.9919], ["Se", 0.1766, 0.5632, 0.1329], ["W", 0.5058, 0.3936, 0.0613], ["Se", 0.171, 0.0596, 0.9922], ["Se", 0.1743, 0.0628, 0.134], ["W", 0.6759, 0.729, 0.0632], ["Se", 0.3383, 0.393, 0.9896], ["Se", 0.3378, 0.3942, 0.1311], ["W", 0.8407, 0.0612, 0.0634], ["Se", 0.5117, 0.7295, 0.992], ["Se", 0.5061, 0.7264, 0.1335], ["W", 0.673, 0.2281, 0.0626], ["Se", 0.3406, 0.8945, 0.9907], ["Se", 0.3407, 0.8951, 0.1338], ["W", 0.8403, 0.5606, 0.0622], ["Se", 0.5064, 0.2265, 0.9908], ["Se", 0.5061, 0.2287, 0.1335], ["W", 0.0059, 0.895, 0.0639], ["Se", 0.6745, 0.5624, 0.9909], ["Se", 0.6733, 0.5595, 0.1329], ["W", 0.0052, 0.3944, 0.064], ["Se", 0.6747, 0.0613, 0.9919], ["Se", 0.672, 0.0604, 0.1336], ["O", 0.7744, 0.8629, 0.4174], ["N", 0.0167, 0.7633, 0.4001], ["N", 0.7729, 0.5613, 0.4459], ["Hf", 0.91, 0.0432, 0.4533], ["O", 0.4437, 0.3613, 0.4601], ["O", 0.0456, 0.8358, 0.6364], ["Hf", 0.2514, 0.2921, 0.6343], ["Hf", 0.4154, 0.4552, 0.3178], ["Hf", 0.0822, 0.5113, 0.6866], ["O", 0.9445, 0.3813, 0.4525], ["O", 0.6397, 0.0109, 0.466], ["Hf", 0.8693, 0.9815, 0.815], ["N", 0.4089, 0.687, 0.518], ["N", 0.2344, 0.4476, 0.4613], ["N", 0.8668, 0.1569, 0.3904], ["Hf", 0.2705, 0.818, 0.7439], ["O", 0.753, 0.5172, 0.8087], ["Hf", 0.682, 0.864, 0.6889], ["Hf", 0.241, 0.1864, 0.4701], ["Hf", 0.4061, 0.4846, 0.5121], ["O", 0.4624, 0.7552, 0.4084], ["O", 0.1105, 0.8583, 0.7515], ["O", 0.5145, 0.1805, 0.6235], ["N", 0.2078, 0.0008, 0.3173], ["Y", 0.9846, 0.4006, 0.5431], ["O", 0.9906, 0.6043, 0.8663], ["N", 0.6811, 0.432, 0.6781], ["Y", 0.1661, 0.5733, 0.85], ["O", 0.5745, 0.9683, 0.6766], ["N", 0.2943, 0.0515, 0.4488], ["Hf", 0.7501, 0.2229, 0.4349], ["N", 0.2696, 0.7719, 0.6545], ["O", 0.895, 0.8146, 0.8157], ["O", 0.6991, 0.8248, 0.8571], ["O", 0.2701, 0.2744, 0.5483], ["O", 0.2184, 0.4204, 0.8202], ["O", 0.3922, 0.2656, 0.3485], ["Hf", 0.8046, 0.0614, 0.313], ["Hf", 0.1269, 0.8636, 0.4736], ["N", 0.2702, 0.9039, 0.5515], ["O", 0.027, 0.4506, 0.2457], ["O", 0.2596, 0.7433, 0.2838], ["Hf", 0.3852, 0.0764, 0.3643], ["O", 0.9364, 0.7141, 0.2936], ["N", 0.5006, 0.687, 0.6653], ["Y", 0.4696, 0.0518, 0.4999], ["Hf", 0.5992, 0.8092, 0.4746], ["Hf", 0.0833, 0.3459, 0.4014], ["O", 0.6075, 0.639, 0.4989], ["O", 0.7737, 0.9218, 0.5244], ["Y", 0.1603, 0.2192, 0.8431], ["O", 0.8686, 0.5153, 0.5673], ["Hf", 0.2709, 0.6472, 0.4509], ["O", 0.1658, 0.3784, 0.6835], ["O", 0.6417, 0.8845, 0.3107], ["O", 0.7952, 0.0028, 0.628], ["Y", 0.8065, 0.7198, 0.3699], ["O", 0.5553, 0.1918, 0.4192], ["O", 0.2043, 0.6021, 0.7516], ["Y", 0.9379, 0.9343, 0.5851], ["O", 0.0584, 0.0166, 0.4993], ["N", 0.2538, 0.0748, 0.8551], ["O", 0.5033, 0.0231, 0.3221], ["O", 0.7755, 0.3823, 0.3824], ["N", 0.118, 0.5459, 0.3737], ["O", 0.8394, 0.2624, 0.6148], ["N", 0.1027, 0.1646, 0.4085], ["Hf", 0.581, 0.0368, 0.759], ["O", 0.5658, 0.9946, 0.8496], ["O", 0.5351, 0.9547, 0.5699], ["O", 0.9628, 0.1071, 0.8756], ["N", 0.3952, 0.0181, 0.7215], ["O", 0.9268, 0.3551, 0.7294], ["N", 0.6927, 0.2342, 0.5223], ["O", 0.9618, 0.5935, 0.7012], ["Y", 0.9323, 0.1746, 0.6945], ["N", 0.1072, 0.6571, 0.4879], ["Hf", 0.873, 0.7057, 0.683], ["O", 0.3528, 0.6771, 0.8939], ["O", 0.4528, 0.8164, 0.7707], ["Hf", 0.9566, 0.5588, 0.4217], ["Hf", 0.36, 0.6675, 0.6041], ["Hf", 0.5752, 0.5499, 0.6484], ["O", 0.066, 0.1262, 0.6359], ["Hf", 0.6078, 0.3986, 0.4083], ["Hf", 0.6987, 0.3429, 0.5951], ["Hf", 0.1381, 0.805, 0.3281], ["N", 0.0537, 0.1053, 0.7653], ["O", 0.3853, 0.4931, 0.5981], ["Hf", 0.7691, 0.6122, 0.5284], ["Hf", 0.7, 0.6586, 0.8075], ["O", 0.3004, 0.8529, 0.3873], ["Hf", 0.7843, 0.4152, 0.7464], ["O", 0.7977, 0.1932, 0.2598], ["O", 0.3987, 0.6204, 0.3032], ["N", 0.6253, 0.2327, 0.7593], ["Y", 0.3554, 0.528, 0.7472], ["O", 0.7659, 0.7013, 0.6112], ["Hf", 0.4475, 0.8267, 0.3301], ["Hf", 0.4869, 0.2358, 0.7021], ["O", 0.4718, 0.4321, 0.2429], ["Hf", 0.1855, 0.5356, 0.2952], ["Hf", 0.5076, 0.7833, 0.8474], ["Hf", 0.4164, 0.9672, 0.6333], ["Hf", 0.1202, 0.734, 0.5849], ["N", 0.7571, 0.0133, 0.7539], ["Hf", 0.1509, 0.1484, 0.3272], ["O", 0.2827, 0.1514, 0.6742], ["O", 0.5028, 0.6092, 0.8149], ["Hf", 0.7409, 0.0832, 0.5606], ["N", 0.6943, 0.6766, 0.7234], ["O", 0.6009, 0.5375, 0.357], ["O", 0.8982, 0.8978, 0.6905], ["O", 0.2348, 0.7879, 0.8288], ["O", 0.4231, 0.3943, 0.6964], ["Hf", 0.1029, 0.0074, 0.7075], ["Y", 0.0836, 0.8343, 0.8466], ["O", 0.9197, 0.1789, 0.513], ["O", 0.965, 0.0476, 0.2964], ["O", 0.6022, 0.4521, 0.5709], ["N", 0.1976, 0.3588, 0.3222], ["N", 0.1443, 0.5475, 0.6011], ["O", 0.9625, 0.7736, 0.5306], ["H", 0.7135, 0.1938, 0.2585], ["H", 0.5027, 0.5041, 0.2155], ["H", 0.9147, 0.6953, 0.2538], ["H", 0.9421, 0.365, 0.2486], ["H", 0.6196, 0.0617, 0.8776], ["H", 0.3146, 0.077, 0.8225], ["H", 0.8938, 0.556, 0.8588], ["H", 0.3135, 0.092, 0.89]]}, "definitions": "The barrier for holes is the channel's valence edge less the insulator's, and that for electrons is the insulator's conduction edge less the channel's. By our own rule, the glass's valence edge passes over one filled level for every 20 anions, which in oxides usually puts it 0.2 to 0.7 eV under the highest, and with nitrogen can put it further. Its conduction edge passes over up to as many empty levels that are spread over fewer than ten atoms.", "run_times": ["r²SCAN and HSE06 on the channel in our DFT code, 2 runs (3 to 12 atoms): 24 to 45 s each on 16 vCPUs (AMD EPYC, Intel Xeon).", "melt, quench and vibrations of the glass with PET-MAD, 6 runs (106 atoms): 1,800 to 2,693 s each on 4 vCPUs (AMD EPYC).", "r²SCAN relaxation of the glass in our DFT code, 6 runs (106 atoms): 135 to 585 s each on 16 vCPUs (AMD EPYC).", "levels of the glass in our DFT code, once with HSE06 and twice with dielectric-dependent PBE0, 6 runs (106 atoms): 565 to 1,145 s each on 16 vCPUs (AMD EPYC).", "melt and quench of the film with PET-MAD, 16 runs (131 atoms): 1,920 to 2,799 s each on 4 vCPUs (AMD EPYC).", "relaxation of the sheet on the film with PET-MAD and D3, 16 runs (167 atoms): 515 to 703 s each on 4 vCPUs (AMD EPYC).", "r²SCAN+rVV10 relaxation of the stack in our DFT code, 16 runs (167 atoms): 125 to 230 s each on 16 vCPUs (AMD EPYC)."]}